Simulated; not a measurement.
{"case": "F as an interstitial at the interface of NiSi(010) on Si(001)", "method": "The results below are calculated by density functional theory, and not measured. Each follows the name of its functional. The learned potential PET-MAD relaxed 292 starting structures. From its lowest, the roomiest holes, forms found in other regions and displacements of the best, r²SCAN in our DFT code (PAW, 500 eV, Gaussian smearing of 0.1 eV) relaxed 41 to 0.02 eV/Å on a shifted 3×3 k-mesh, and gave the listed sites' values on 6×6. The slab has a dipole correction. Its two ends are held, at the distance that PET-MAD's relaxation or else the clean cell gave, unless r²SCAN's stress across it was over 0.3 GPa and so reset that. HSE06, also in our DFT code, ran on the whole cell at r²SCAN's structures. Its value is its difference from r²SCAN on 4×4, added to r²SCAN's. Taking that on 3×3 instead moves the energies and shifts that are given by up to 0.03 eV. For 5 of HSE06's sites our DFT code warned that a state with a gap or unpaired electrons might lie lower, which wasn't pursued. Band edges are the bulk crystal's in the same functional, placed in the cell by the potential at its atoms. For the lower density, each region's lowest site, and any undistorted rival of a distorted one, were relaxed again by r²SCAN in a wider cell, with spin where they had it and values on 3×3. So were other listed sites of the main sites' sort, lowest first, for as long as the small cell put one over 0.1 eV under the wider cell's lowest so far, but for any that our test marks as bonding across the cell. The meshes leave a change of under about 0.03 eV between the densities unresolved. A site has spin only where a moment is given. Nothing has spin–orbit coupling.", "check_against_measurements": "This method failed its check against measurements: r²SCAN missed 14 segregation and partition energies at silicides and germanides by 0.46 eV (root mean square), against 0.28 eV for guessing zero, though nearly all of those rest on one study each and about half weren't at equilibrium. Its shifts at the lowest site missed 22 measured changes in the effective barrier, mostly at unknown densities of dopant, by 0.26 eV, against 0.29 eV for guessing no change, and had the right sign for only 11 of the 15 that were 0.1 eV or more. No measurement tested the segregation energy from the semiconductor's interior, which site is lowest, the barriers themselves, or any value in HSE06 or at the lower density.", "numerical_checks": "In 24 cases at contacts, r²SCAN single points in VASP came within 0.08 eV of our DFT code's for one segregation energy each and any shift, and a finer k-mesh moved those by up to 0.04 eV. A longer search found no lower site for that energy but for a form of Se in Si that only a dense sheet can take. A slab thinner by a fifth moved four dopants' energies at one contact by up to 0.07 eV from the semiconductor's interior and 0.13 eV from the metal's.", "limits": "This is one ordered interface at 0 K, with one dopant atom in each cell. It has no steps, dislocations, vacancies, clusters or second phases, which can dominate a real sample, and nothing tests whether so much of the dopant would dissolve.", "interface": "Calculated figures here are r²SCAN's, unless another method is named. NiSi (MnP type, space group Pnma, with a = 5.11, b = 3.35 and c = 5.57 Å before straining) is laid with its (010) face on Si(001), and its [0 0 1] direction along the semiconductor's [1 0 0]. The semiconductor has r²SCAN's own lattice, and the contact is strained to fit it, by −2.2% along that direction and +6.6% across it. This orientation was picked because it fits a small cell, and needn't be the one in which a real film grows. The Si ends in a plane of 4 Si. The next plane has 2 Si, and the one over it 4 Ni and 4 Si. At the interface, 2 Si lie off the contact's own sites, and are counted with it. The bonds from the semiconductor to the contact, up to 1.2 times the sum of the covalent radii, are 6 Si–Ni of 2.38 to 2.42 Å and 4 Si–Si of 2.37 to 2.39 Å. The slab has 29 Å of the semiconductor under 16 Å of the contact. The contact's far face is held on the strained crystal's sites, and is bare. Hydrogen closes every bond of the semiconductor's far face. The learned potential PET-MAD searched over where each crystal ends and how the two lie, with single atoms of Ni and Si added or removed, and r²SCAN relaxed 10 of its lowest structures. The lowest of those was taken. Short anneals with that potential then found no lower arrangement of the same atoms. The search may have missed a lower structure, and kept only abrupt ones, so any mixing or further reaction of the two crystals is left out. The structure wasn't compared with a measured one.", "definitions": "The segregation energy is that of the cell with F on the lowest site found at the interface, less that with it on the lowest found in one side's interior, both as an interstitial. It is negative where the dopant prefers the interface, which reaches from about 3.8 Å under the boundary to 4.1 Å over it. The boundary is the height at which Si, below, meets NiSi. The energies in sites count from that lowest site at the interface. Every cell is neutral and has one dopant, so in an interior too the dopants form a sheet. Its carriers can pass to the other side, 1 to 2 nm away, so that reference isn't a bulk crystal's at a set Fermi level. The shift is the doped cell's barrier for electrons less the clean cell's, from the electrostatic potential at the deep atoms of each side, so that it includes any band bending in the first 1 to 2 nm. The barrier for holes changes by as much the other way. A barrier lies between the Fermi level and a band edge of bulk Si, and is negative where the Fermi level is in that band. F was also tried in place of Ni or Si, with DFT only where the potential put that near the lowest. Sites that replace different atoms are compared at the chemical potentials that the crystals Si and NiSi set.", "warnings": ["Some of these results are doubtful; see the notes after them."], "dopant_density_in_1e14_per_cm2": 1.69, "segregation_energy_eV": {"from the interior of Si": {"r2SCAN": null, "HSE06": null}, "from the interior of NiSi": {"r2SCAN": null, "HSE06": null}}, "electron_barrier_shift_eV": {"r2SCAN": null, "HSE06": null}, "lowest_site_at_the_interface": {"relaxed_in": "r2SCAN", "place": "the interface", "sort": "as an interstitial", "height_over_the_boundary_A": -1.2, "neighbours": "1 Si at 1.66 Å", "an_atom_beside_it_bonds_to_one_beside_its_copy_in_the_next_cell": true, "largest_move_of_another_atom_A": 1.1}, "partition_energy_eV": {"inside NiSi less inside Si": {"r2SCAN": 1.4, "HSE06": 1.63}}, "barriers_eV": {"r2SCAN": {"clean": {"for electrons": 0.51, "for holes": 0.27}}, "HSE06": {"clean": {"for electrons": 0.69, "for holes": 0.46}}}, "at_a_lower_density_in_r2SCAN": {"dopant_density_in_1e14_per_cm2": 0.84, "segregation_energy_eV": {"from the interior of Si": -1.26, "from the interior of NiSi": -2.85}, "electron_barrier_shift_eV": -0.06, "neighbours_at_the_interface": "1 Si at 1.65 Å"}, "over_all_sorts_of_site_in_r2SCAN": {"lowest_sort": {"at the interface": "in place of Si", "inside Si": "as an interstitial", "inside NiSi": "in place of Ni"}, "segregation_energy_eV": {"from the interior of Si": -2.07, "from the interior of NiSi": -2.69}, "electron_barrier_shift_eV": 0.13}, "sites": [{"relaxed_in": "r2SCAN", "place": "the interior of Si", "sort": "as an interstitial", "height_over_the_boundary_A": -15.0, "neighbours": "2 Si at 1.76 to 1.77 Å", "counts_as_the_interface": false, "energy_eV": {"r2SCAN": 1.38}, "raises_the_upper_ends_levels_against_the_lowers_by_eV": {"r2SCAN": 0.6}}, {"relaxed_in": "r2SCAN", "place": "the interior of Si", "sort": "as an interstitial", "height_over_the_boundary_A": -14.4, "neighbours": "2 Si at 1.75 to 1.78 Å", "counts_as_the_interface": false, "energy_eV": {"r2SCAN": 1.37, "HSE06": 1.31}, "raises_the_upper_ends_levels_against_the_lowers_by_eV": {"r2SCAN": 0.59}}, {"relaxed_in": "r2SCAN", "place": "the interface", "sort": "as an interstitial", "height_over_the_boundary_A": -1.2, "neighbours": "1 Si at 1.66 Å", "largest_move_of_another_atom_A": 0.9, "counts_as_the_interface": true, "energy_eV": {"r2SCAN": 0.26}, "electron_barrier_shift_eV": {"r2SCAN": -0.22}}, {"relaxed_in": "r2SCAN", "place": "the interface", "sort": "as an interstitial", "height_over_the_boundary_A": -1.2, "neighbours": "1 Si at 1.65 Å", "counts_as_the_interface": true, "energy_eV": {"r2SCAN": 0.29}, "electron_barrier_shift_eV": {"r2SCAN": 0.08}}, {"relaxed_in": "r2SCAN", "place": "the interface", "sort": "as an interstitial", "height_over_the_boundary_A": -1.2, "neighbours": "1 Si at 1.66 Å", "an_atom_beside_it_bonds_to_one_beside_its_copy_in_the_next_cell": true, "largest_move_of_another_atom_A": 1.1, "counts_as_the_interface": true, "energy_eV": {"r2SCAN": 0.0, "HSE06": 0.0}, "electron_barrier_shift_eV": {"r2SCAN": null, "HSE06": null}}, {"relaxed_in": "r2SCAN", "place": "the interface", "sort": "as an interstitial", "height_over_the_boundary_A": -0.3, "neighbours": "1 Si at 1.65 Å", "largest_move_of_another_atom_A": 0.8, "counts_as_the_interface": true, "energy_eV": {"r2SCAN": 0.04, "HSE06": 0.04}, "electron_barrier_shift_eV": {"r2SCAN": -0.13, "HSE06": -0.17}}, {"relaxed_in": "r2SCAN", "place": "the first atomic layer of NiSi", "sort": "in place of Si", "height_over_the_boundary_A": 0.3, "neighbours": "1 Si at 1.63 Å", "replaces_atom": 103, "moved_off_that_site_A": 1.0, "counts_as_the_interface": true, "energy_eV": {"r2SCAN": -0.7, "HSE06": -0.72}, "electron_barrier_shift_eV": {"r2SCAN": 0.13, "HSE06": 0.14}}, {"relaxed_in": "r2SCAN", "place": "the interior of NiSi", "sort": "as an interstitial", "height_over_the_boundary_A": 7.5, "neighbours": "1 Si at 1.64 Å and 1 Ni at 1.99 Å", "largest_move_of_another_atom_A": 0.8, "counts_as_the_interface": false, "energy_eV": {"r2SCAN": 2.78, "HSE06": 2.93}}, {"relaxed_in": "r2SCAN", "place": "the interior of NiSi", "sort": "in place of Ni", "height_over_the_boundary_A": 8.3, "neighbours": "2 Si at 1.82 to 1.84 Å", "replaces_atom": 131, "moved_off_that_site_A": 0.9, "counts_as_the_interface": false, "energy_eV": {"r2SCAN": 1.99}}], "change_in_an_electrons_potential_energy": {"about": "In r²SCAN, with the dopant on that lowest site: the median over the other atoms in slices of 4 Å, against the deep atoms of Si.", "height_over_the_boundary_A": [-29, -26, -22, -18, -14, -10, -6, -2, 2, 6, 10, 14, 16], "eV": [0.0, 0.0, 0.0, 0.0, 0.0, 0.0, 0.02, -0.08, -0.01, -0.03, -0.06, -0.07, -0.07]}, "why_null": ["For r²SCAN's segregation energy from Si, HSE06's segregation energy from Si, r²SCAN's segregation energy from NiSi, HSE06's segregation energy from NiSi, r²SCAN's shift, HSE06's shift and a shift in sites: a site's form may exist only in a dense sheet, and no wider cell bore it out."], "structures": {"about": "Cartesian positions in Å, both relaxed in r²SCAN. The doped one has the lowest site at the interface, and began from PET-MAD's relaxed structure. Atoms count from 1.", "cell": [[7.6993, 0.0, 0.0], [0.0, 7.6993, 0.0], [0.0, 0.0, 59.3897]], "boundary_z": 36.74, "held_atoms": [1, 2, 9, 10, 17, 18, 25, 26, 33, 34, 35, 36, 37, 38, 39, 40, 147, 148, 149, 150, 151, 152, 153, 154, 171, 172, 173, 174, 175, 176, 177, 178], "clean": ["Si 3.556 3.858 7.799", "Si 3.904 5.784 9.083", "Si 5.825 1.932 10.444", "Si 5.786 3.856 11.804", "Si 0.011 0.006 13.166", "Si 0.012 1.930 14.528", "Si 1.937 5.778 15.891", "Si 1.935 0.003 17.253", "Si 3.557 0.009 7.796", "Si 3.905 1.933 9.083", "Si 5.825 5.782 10.444", "Si 5.786 0.007 11.805", "Si 0.011 3.855 13.166", "Si 0.012 5.779 14.528", "Si 1.937 1.929 15.890", "Si 1.935 3.853 17.253", "Si 7.407 3.858 7.796", "Si 0.055 5.782 9.083", "Si 1.975 1.932 10.444", "Si 1.937 3.856 11.805", "Si 3.861 0.006 13.166", "Si 3.862 1.930 14.528", "Si 5.786 5.778 15.890", "Si 5.784 0.003 17.253", "Si 7.406 0.008 7.799", "Si 0.055 1.934 9.083", "Si 1.975 5.782 10.444", "Si 1.936 0.007 11.805", "Si 3.861 3.855 13.166", "Si 3.862 5.780 14.528", "Si 5.786 1.929 15.891", "Si 5.784 3.853 17.253", "H 2.082 3.857 7.602", "H 4.118 3.859 6.424", "H 2.084 0.009 7.591", "H 4.127 0.008 6.425", "H 0.279 3.859 6.425", "H 5.935 3.858 7.588", "H 5.932 0.008 7.600", "H 0.270 0.008 6.425", "Si 3.859 3.852 18.615", "Si 3.857 5.776 19.977", "Si 5.782 1.925 21.340", "Si 5.781 3.850 22.701", "Si 0.006 -0.002 24.063", "Si 0.001 1.922 25.426", "Si 1.928 5.769 26.794", "Si 1.928 0.003 28.147", "Si 3.855 3.844 29.509", "Si 3.859 0.002 18.615", "Si 3.858 1.926 19.977", "Si 5.782 5.775 21.338", "Si 5.780 -0.001 22.702", "Si 0.005 3.848 24.064", "Si 0.007 5.772 25.425", "Si 1.929 1.922 26.781", "Si 1.926 3.838 28.152", "Si 3.848 -0.007 29.513", "Si 0.009 3.852 18.615", "Si 0.008 5.776 19.977", "Si 1.932 1.925 21.338", "Si 1.931 3.848 22.702", "Si 3.855 -0.002 24.064", "Si 3.857 1.923 25.425", "Si 5.779 5.772 26.781", "Si 5.776 7.688 28.152", "Si -0.002 3.842 29.513", "Si 0.010 0.002 18.615", "Si 0.008 1.926 19.977", "Si 1.932 5.774 21.340", "Si 1.931 0.001 22.701", "Si 3.856 3.848 24.063", "Si 3.851 5.772 25.426", "Si 5.778 1.919 26.794", "Si 5.778 3.852 28.147", "Si 0.005 -0.005 29.509", "Si 3.829 5.765 30.875", "Si 5.771 1.904 32.279", "Si 5.777 3.892 33.576", "Si 0.016 0.007 34.948", "Si 7.343 1.905 36.366", "Si 3.870 1.921 30.871", "Si 5.776 5.771 32.189", "Si 5.762 7.633 33.616", "Si 7.671 3.826 34.983", "Si 0.278 5.784 36.328", "Ni 5.711 1.511 38.063", "Ni 5.641 5.404 40.013", "Ni 7.067 2.993 39.952", "Ni 7.149 6.713 38.418", "Si 4.907 7.123 38.496", "Si 7.265 0.743 39.878", "Si 0.269 5.192 39.936", "Si 5.413 3.681 38.493", "Ni 5.702 1.501 41.604", "Ni 5.645 5.414 43.167", "Ni 7.077 2.988 43.218", "Ni 7.123 6.811 41.546", "Si 4.842 7.041 41.595", "Si 7.313 0.703 43.198", "Si 0.212 5.178 43.202", "Si 5.453 3.766 41.587", "Si 5.757 5.413 37.058", "Si 7.679 1.916 30.875", "Si 1.922 5.754 32.279", "Si 1.927 0.042 33.577", "Si 3.866 3.857 34.947", "Si 3.494 5.755 36.365", "Si 0.021 5.770 30.871", "Si 1.927 1.921 32.189", "Si 1.912 3.784 33.616", "Si 3.821 7.676 34.983", "Si 4.127 1.934 36.328", "Ni 1.861 5.361 38.063", "Ni 1.791 1.555 40.013", "Ni 3.217 6.843 39.952", "Ni 3.299 2.863 38.418", "Si 1.058 3.274 38.496", "Si 3.416 4.592 39.878", "Si 4.119 1.342 39.936", "Si 1.563 7.531 38.493", "Ni 1.852 5.351 41.604", "Ni 1.795 1.564 43.167", "Ni 3.227 6.838 43.218", "Ni 3.274 2.961 41.546", "Si 0.992 3.191 41.595", "Si 3.464 4.552 43.198", "Si 4.061 1.329 43.202", "Si 1.604 7.615 41.587", "Si 1.907 1.563 37.058", "Ni 1.836 5.368 44.813", "Ni 1.794 1.559 46.457", "Ni 3.224 6.838 46.417", "Ni 3.272 2.939 44.824", "Si 1.011 3.174 44.820", "Si 3.465 4.565 46.432", "Si 4.068 1.321 46.430", "Si 1.603 7.654 44.816", "Ni 1.843 5.353 48.039", "Ni 1.795 1.554 49.633", "Ni 3.222 6.834 49.646", "Ni 3.274 2.944 48.051", "Si 0.991 3.185 48.040", "Si 3.461 4.565 49.681", "Si 4.069 1.315 49.676", "Si 1.602 7.620 48.042", "Ni 1.846 5.352 51.273", "Ni 1.801 1.547 52.890", "Ni 3.231 6.826 52.890", "Ni 3.276 2.932 51.273", "Si 1.002 3.167 51.273", "Si 3.466 4.553 52.890", "Si 4.075 1.312 52.890", "Si 1.611 7.626 51.273", "Ni 5.685 1.518 44.813", "Ni 5.644 5.409 46.457", "Ni 7.074 2.988 46.417", "Ni 7.122 6.789 44.824", "Si 4.860 7.024 44.820", "Si 7.315 0.715 46.432", "Si 0.219 5.170 46.430", "Si 5.453 3.804 44.816", "Ni 5.693 1.503 48.039", "Ni 5.645 5.404 49.633", "Ni 7.072 2.984 49.646", "Ni 7.124 6.794 48.051", "Si 4.840 7.035 48.040", "Si 7.311 0.716 49.681", "Si 0.220 5.164 49.676", "Si 5.452 3.770 48.042", "Ni 5.695 1.502 51.273", "Ni 5.651 5.397 52.890", "Ni 7.080 2.977 52.890", "Ni 7.125 6.782 51.273", "Si 4.851 7.017 51.273", "Si 7.315 0.703 52.890", "Si 0.225 5.162 52.890", "Si 5.460 3.776 51.273"], "doped": ["Si 3.556 3.858 7.657", "Si 3.904 5.784 8.941", "Si 5.826 1.956 10.299", "Si 5.792 3.887 11.658", "Si 0.019 0.055 13.017", "Si 0.024 1.985 14.376", "Si 1.950 5.853 15.737", "Si 1.952 0.085 17.097", "Si 3.557 0.009 7.655", "Si 3.905 1.933 8.941", "Si 5.825 5.806 10.299", "Si 5.792 0.037 11.657", "Si 0.019 3.905 13.017", "Si 0.024 5.835 14.377", "Si 1.949 2.003 15.736", "Si 1.952 3.933 17.096", "Si 7.407 3.858 7.654", "Si 0.055 5.782 8.942", "Si 1.976 1.956 10.299", "Si 1.943 3.887 11.658", "Si 3.869 0.055 13.017", "Si 3.874 1.985 14.377", "Si 5.799 5.853 15.738", "Si 5.802 0.085 17.098", "Si 7.406 0.008 7.657", "Si 0.055 1.934 8.941", "Si 1.976 5.806 10.299", "Si 1.943 0.037 11.658", "Si 3.869 3.904 13.017", "Si 3.874 5.835 14.377", "Si 5.799 2.003 15.737", "Si 5.802 3.933 17.097", "H 2.082 3.857 7.460", "H 4.118 3.859 6.283", "H 2.084 0.009 7.449", "H 4.127 0.008 6.283", "H 0.279 3.859 6.284", "H 5.935 3.858 7.446", "H 5.932 0.008 7.458", "H 0.270 0.008 6.283", "Si 3.877 3.951 18.456", "Si 3.879 5.882 19.813", "Si 5.806 2.052 21.178", "Si 5.808 3.985 22.537", "Si 0.031 0.144 23.891", "Si 0.032 2.077 25.240", "Si 1.969 5.954 26.623", "Si 1.967 0.194 27.979", "Si 3.875 4.018 29.310", "Si 3.877 0.104 18.457", "Si 3.879 2.034 19.820", "Si 5.804 5.899 21.172", "Si 5.807 0.128 22.532", "Si 0.032 4.008 23.900", "Si 0.033 5.937 25.271", "Si 1.953 2.092 26.596", "Si 1.957 4.015 27.954", "Si 3.883 0.251 29.354", "Si 0.028 3.951 18.456", "Si 0.031 5.881 19.816", "Si 1.955 2.052 21.181", "Si 1.959 3.984 22.542", "Si 3.886 0.146 23.895", "Si 3.890 2.075 25.256", "Si 5.806 5.952 26.636", "Si 5.815 7.891 27.997", "Si 0.051 4.035 29.332", "Si 0.028 0.102 18.458", "Si 0.031 2.033 19.818", "Si 1.957 5.899 21.176", "Si 1.959 0.129 22.537", "Si 3.886 3.999 23.901", "Si 3.890 5.930 25.261", "Si 5.821 2.093 26.613", "Si 5.818 4.016 27.978", "Si 0.051 0.179 29.350", "Si 3.871 5.970 30.601", "Si 5.869 2.190 32.083", "Si 5.828 4.143 33.437", "Si -0.002 -0.308 34.595", "Si 7.276 1.173 36.455", "Si 3.881 2.172 30.776", "Si 5.756 5.976 31.965", "Si 5.801 7.890 33.305", "Si 7.737 5.011 34.691", "Si 0.779 5.326 36.993", "Ni 5.613 1.312 38.073", "Ni 5.618 5.334 40.029", "Ni 7.126 2.945 39.905", "Ni 7.058 6.704 38.399", "Si 4.731 6.884 38.365", "Si 7.246 0.688 39.899", "Si 0.171 5.199 40.035", "Si 5.504 3.575 38.359", "Ni 5.707 1.443 41.615", "Ni 5.627 5.354 43.178", "Ni 7.067 2.940 43.227", "Ni 7.101 6.790 41.621", "Si 4.842 6.991 41.601", "Si 7.325 0.684 43.232", "Si 0.191 5.120 43.212", "Si 5.467 3.696 41.572", "Si 6.118 5.248 36.888", "Si 7.755 2.118 30.693", "Si 2.028 5.983 32.040", "Si 1.979 0.197 33.425", "Si 3.925 3.885 34.813", "Si 4.035 5.874 36.020", "Si 0.059 5.951 30.710", "Si 1.917 2.170 32.135", "Si 1.958 4.119 33.500", "Si 3.942 7.847 34.752", "Si 4.043 1.949 36.289", "Ni 2.876 5.472 37.920", "Ni 1.764 1.501 39.876", "Ni 3.191 6.750 40.072", "Ni 3.377 2.806 38.423", "Si 1.169 3.490 38.415", "Si 3.439 4.479 39.968", "Si 4.112 1.200 39.939", "Si 1.572 7.273 38.463", "Ni 1.809 5.297 41.632", "Ni 1.799 1.520 43.204", "Ni 3.215 6.792 43.203", "Ni 3.284 2.847 41.556", "Si 1.008 3.090 41.580", "Si 3.454 4.491 43.186", "Si 4.061 1.275 43.219", "Si 1.588 7.617 41.554", "Si 1.843 1.522 37.212", "Ni 1.832 5.324 44.798", "Ni 1.790 1.530 46.460", "Ni 3.216 6.803 46.432", "Ni 3.267 2.904 44.836", "Si 1.002 3.138 44.829", "Si 3.456 4.537 46.433", "Si 4.058 1.285 46.440", "Si 1.605 7.604 44.829", "Ni 1.839 5.333 48.050", "Ni 1.794 1.543 49.631", "Ni 3.223 6.825 49.646", "Ni 3.273 2.923 48.056", "Si 0.991 3.168 48.043", "Si 3.461 4.555 49.679", "Si 4.069 1.306 49.679", "Si 1.597 7.600 48.050", "Ni 1.846 5.352 51.273", "Ni 1.801 1.547 52.890", "Ni 3.231 6.826 52.890", "Ni 3.276 2.932 51.273", "Si 1.002 3.167 51.273", "Si 3.466 4.553 52.890", "Si 4.075 1.312 52.890", "Si 1.611 7.626 51.273", "Ni 5.676 1.478 44.832", "Ni 5.643 5.380 46.453", "Ni 7.068 2.961 46.429", "Ni 7.114 6.753 44.816", "Si 4.841 6.983 44.818", "Si 7.309 0.684 46.427", "Si 0.221 5.142 46.427", "Si 5.442 3.759 44.828", "Ni 5.689 1.481 48.038", "Ni 5.643 5.394 49.633", "Ni 7.071 2.973 49.644", "Ni 7.123 6.772 48.050", "Si 4.842 7.012 48.039", "Si 7.308 0.703 49.678", "Si 0.216 5.155 49.683", "Si 5.449 3.754 48.047", "Ni 5.695 1.502 51.273", "Ni 5.651 5.397 52.890", "Ni 7.080 2.977 52.890", "Ni 7.125 6.782 51.273", "Si 4.851 7.017 51.273", "Si 7.315 0.703 52.890", "Si 0.225 5.162 52.890", "Si 5.460 3.776 51.273", "F 7.077 2.441 35.406"]}, "notes_on_the_results": {"warnings": ["At the interface r²SCAN puts F 0.70 eV lower in place of Si, so the main values aren't those of its lowest site.", "At the interface, the listed site with F as an interstitial and an r²SCAN energy of +0.04 eV is lower in energy than the main one in the wider cell, and the lower density's values take it. In r²SCAN the main site lies 0.9 eV higher there than in the small cell, so its low energy may be only the dense sheet's.", "On one or more of the main sites, an atom beside F bonds to one beside its copy in the next cell. A lone dopant may not be able to take that form, so any values at the lower density are the better guide.", "Inside NiSi, r²SCAN puts F 0.79 eV lower in place of Ni, so the main value from there isn't counted from its lowest site."]}, "run_times": ["r²SCAN relaxation in our DFT code, 53 runs (178 to 357 atoms): 178 to 1,425 s each on 16 vCPUs (AMD EPYC, Intel Xeon).", "search of the dopant's sites with the learned potential PET-MAD (178 atoms): 979 s on 16 vCPUs (AMD EPYC).", "r²SCAN single point in our DFT code, 27 runs (2 to 357 atoms): 3 to 704 s each on 16 vCPUs (AMD EPYC, Intel Xeon).", "run in our DFT code that needed a larger machine, 5 runs (179 atoms): 384 to 1,782 s each on 16 vCPUs (AMD EPYC).", "r²SCAN relaxation in our DFT code, 8 runs (179 to 357 atoms): 234 to 1,170 s each on 32 vCPUs (AMD EPYC).", "HSE06 single point in our DFT code, 6 runs (178 to 179 atoms): 547 to 2,065 s each on 60 vCPUs (AMD EPYC, Intel Xeon).", "HSE06 single point in our DFT code, 6 runs (178 to 179 atoms): 417 to 475 s each on 32 vCPUs (AMD EPYC).", "HSE06 single point in our DFT code (2 atoms): 7 s on 16 vCPUs (AMD EPYC).", "r²SCAN single point in our DFT code, 4 runs (356 to 357 atoms): 265 to 529 s each on 32 vCPUs (AMD EPYC).", "r²SCAN band edges of a bulk crystal in our DFT code, 2 runs (2 atoms): 5 s each on 16 vCPUs (AMD EPYC).", "HSE06 band edges of a bulk crystal in our DFT code (2 atoms): 7 s on 16 vCPUs (AMD EPYC)."]}